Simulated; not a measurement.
{"formula": "Zr6Co2In", "space_group": "Immm", "property": "relaxed structure and formation energy", "method": {"name": "r²SCAN", "program": "dft", "known_error": "On magnetic metals in our tests, it missed measured formation enthalpies by 0.08 eV per atom and volumes by 2% on average. Its competing phases and elements may have used any of our builds. Put on one zero, their energies agreed within 0.13 meV per atom in nine of ten, but about one magnetic run in fifty ended in another state."}, "notes": ["A learned potential took the relaxation's first steps, and DFT finished it. No distortion of lower symmetry was looked for, except any that an order of spins or orbitals brings, so the crystal may be unstable against one.", "The hull is built from a list of measured and predicted phases of these elements, in the same method. Most of those were relaxed by a learned potential and then loosely by DFT, which in a few left the potential's cell as it was.", "In our tests the cohesive energies of 22 transition metals missed by 0.4 eV per atom on average, and a compound carries its elements' errors in proportion.", "The states at the Fermi level are averaged over about 0.1 eV.", "A label such as Zr1 counts that element's sites, in the structure's order.", "The formation energy is relative to ω-Zr (lower in r²SCAN than its usual form), ferromagnetic fcc Co (lower in r²SCAN than its usual form) and tetragonal In.", "Our list of phases has no other structure of this formula, so none was compared.", "r²SCAN puts the magnetic metals Cr, Fe and Co too low in energy beside many of their compounds, so one that has been made can seem unstable, most of all where that element is among its competing phases. In our tests, the formation energies of CoSb, Co₂P, Zr₂Co, HfCo₂, FeGe, FeSi and Cr₃Si lay about 0.1 to 0.2 eV per atom above measured ones, but those of Pt's alloys with Cr or Fe (CrPt₃, FePt, FePt₃ and Fe₃Pt) lay about as far below.", "r²SCAN can give a metal moments that are too large, or that the real one lacks, and can choose the wrong order."], "values": {"formation_energy_eV_per_atom": -0.17, "energy_above_hull_meV_per_atom": 104, "cohesive_energy_eV_per_atom": 5.28, "band_gap_eV": 0.0, "states_at_fermi_level_per_eV_per_atom": 0.85, "unenhanced_sommerfeld_coefficient_mJ_per_K2_per_mol_of_atoms": 2.0, "density_g_per_cm3": 7.07, "volume_Å3_per_atom": 20.35, "magnetic_order": "antiferromagnetic", "kind_of_order_is_decided_in_this_method": true, "net_moment_μB_per_formula_unit": 0.0, "dimensions_of_bonding": 3, "is_polar": false, "nearest_neighbours_Å": {"Co–Co": 2.52, "Zr–Co": 2.54, "Zr–In": 2.93}, "neighbours": {"Zr1": "2 Co at 2.60 and 2.88 Å, 2 In at 2.93 and 3.17 Å and 9 Zr at 3.09 to 3.63 Å", "Zr2": "3 Co (1 at 2.54 and 2 at 2.72 Å), 10 Zr at 3.09 to 3.58 Å and 1 In at 3.14 Å", "Zr3": "3 Co (2 at 2.65 and 1 at 2.95 Å), 2 In at 3.04 and 3.24 Å and 10 Zr at 3.21 to 3.58 Å", "Co1": "8 Zr (2 at 2.60, 4 at 2.72 and 2 at 2.95 Å), 1 Co at 2.66 Å and 1 In at 3.03 Å", "Co2": "1 Co at 2.52 Å and 8 Zr (2 at 2.54, 4 at 2.65 and 2 at 2.88 Å)", "In1": "12 Zr (4 at 3.14, 4 at 3.17 and 4 at 3.24 Å) [icosahedron]", "In2": "8 Zr (4 at 2.93 and 4 at 3.04 Å) and 2 Co at 3.03 Å"}, "lowest_mixture_of_other_formulas": [{"formula": "ZrCo", "space_group": "Pm-3m", "share_of_atoms": 0.444, "formation_energy_eV_per_atom": -0.318, "structure_is_from": "the Materials Project"}, {"formula": "Zr3In", "space_group": "Pm-3m", "share_of_atoms": 0.444, "formation_energy_eV_per_atom": -0.298, "structure_is_from": "the Materials Project"}, {"formula": "Zr", "share_of_atoms": 0.111}], "energy_above_that_mixture_meV_per_atom": 104}, "structure": {"cell": {"a": 8.554, "b": 8.73, "c": 9.811}, "sites": [["Zr", "8l", 0, 0.2921, 0.2347], ["Zr", "8m", 0.1923, 0, 0.1742], ["Zr", "8n", 0.3018, 0.316, 0], ["Co", "4g", 0, 0.1526, 0], ["Co", "4i", 0, 0, 0.3718], ["In", "2b", 0, 0.5, 0.5], ["In", "2d", 0.5, 0, 0.5]], "relaxed_in": "r²SCAN", "before_relaxation": {"source": "a calculated one from the Alexandria database", "space_group": "Immm", "cell": {"a": 8.534, "b": 8.738, "c": 9.854}, "sites": [["Zr", "8l", 0, 0.2927, 0.2365], ["Zr", "8m", 0.1945, 0, 0.1751], ["Zr", "8n", 0.301, 0.3122, 0], ["Co", "4g", 0, 0.1503, 0], ["Co", "4i", 0, 0, 0.3744], ["In", "2b", 0, 0.5, 0.5], ["In", "2d", 0.5, 0, 0.5]]}}, "run_times": {"relaxation_and_ground_state": ["The learned potential PET-OMat, first guess at the structure, which DFT may not use (18 atoms): 8 s on 4 vCPUs (AMD EPYC).", "r²SCAN single point, 2 runs (18 atoms): 18 s (96 k-points, light settings) and 51 s (3×3×3 k-mesh, spin-polarised) on 4 vCPUs (Intel Xeon).", "r²SCAN single point, 10 runs (spin-polarised): from 15 s (18 atoms, 96 k-points, light settings) to 2.4 min (18 atoms, 256 k-points) on 16 vCPUs (Intel Xeon), summing to 12 min.", "r²SCAN relaxation, 2 runs (18 atoms, 108 k-points, spin-polarised): 2.8 min (7 steps) and 3.7 min (13 steps) on 16 vCPUs (Intel Xeon).", "r²SCAN single point, 2 runs (36 atoms, 48 k-points, spin-polarised, light settings): 1.8 to 3.0 min each on 16 vCPUs (Intel Xeon).", "r²SCAN single point with band energies (18 atoms, 256 k-points, bands at 102 k-points, spin-polarised): 1.7 min on 16 vCPUs (AMD EPYC).", "Together these used 6.7 vCPU-hours."]}}